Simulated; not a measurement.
{"step": "MoOCl4* + H* → MoOCl3* + HCl*", "covered_by": "H*, 6 in the cell, or 5.3 a nm²", "face": "Mo(110)", "about": "Part of a network of reactions for the thermal atomic layer deposition of Mo on itself. The slab was cut from the crystal at rev-vdW-DF2's lattice (a = 3.149 Å), and is 6.7 Å thick, with its lowest 50% of atoms held. In rev-vdW-DF2's tests of this slab with Cl, CO and an adatom, a finer k-mesh than the energies' moved an energy of adsorption by up to 0.03 eV (1.5%), a wider cell (where the site was the same) by 0.02 eV (0.8%), and more held layers by 0.02 eV (0.9%), where the percentages are of those energies' mean size. ", "method": "Plane-wave PAW DFT in our DFT code. rev-vdW-DF2 made the structures and vibrations, from starts that learned potentials proposed, and r²SCAN+rVV10, optB88-vdW and RPBE are single points on those structures. optB88-vdW is close kin to rev-vdW-DF2, so their agreement shows little. RPBE has no dispersion, so it binds large fragments too weakly, to the slab and to each other. A star marks what is adsorbed. Energies are electronic, with no zero-point energy unless they say so. PET-MAD ran with D3 dispersion. The slab is Mo64, with its lowest 32 atoms held, in a cell of 1.12 nm² by 25 Å, with a dipole correction. Its k-mesh is 2×2 shifted for structures and 3×3 for energies, which are extrapolated from a Gaussian smearing of 0.2 eV. Each energy had a search for lower electronic states. rev-vdW-DF2's also tested for a magnet, and the other methods have spin only where it found one. In a bond or a structure the slab's atoms are marked (s) and the layer's (l), and z is from the slab's highest atom under the layer alone. Atoms count as bonded within 1.22 times the sum of their covalent radii plus 0.1 Å, and hollows of different stacking aren't told apart. Wavenumbers are with the slab held still, so by the reduced mass the stretch of a bond to one of its atoms is too low, by up to about half where that atom is much the lighter. The layer is held still too, so the stretch of a heavy atom's bond to one of its light atoms can be several times too low. The layer's copies are spectators, and whatever the equation names is added to them. Every structure has that same count, which stay whole on the slab but are arranged anew, and its energy is taken against the layer alone, as its own search arranged it, which needn't be the lowest way. What is added can squeeze the spectators into the rest of a small cell, which can cost more than on a wide face at this coverage. Only a metal atom that is added, bare or in a complex, may bond to spectators, and not if one of its ligands is their like. Any other bond to one counts as another species, and so as another step. Whether such a layer would form, or last at a process's temperature, isn't tested here. Each reactant and product is at its lowest found, in a cell of its own with the whole layer. But MoOCl4* was sought by landing the free molecule, so a lower form may lie behind a barrier. A path may pass through such a form, and the values still count from the given one.", "the_layer_alone_in_rev-vdW-DF2": {"copies_by_their_bonds": {"H to 3 Mo": 6}}, "search": "The learned potential PET-MAD began 36 scans and 80 guesses with the bonds half made, and refined the lowest.", "known_errors": ["Against 15 barriers of small molecules on Ru, Rh, Ir and NiAl, derived from measurements (three are those of functionals that match molecular beams, one of them RPBE), the mean absolute error was 0.41 eV (46% of the mean size) in rev-vdW-DF2, 0.50 (55%) in r²SCAN+rVV10, 0.35 (39%) in optB88-vdW and 0.16 (18%) in RPBE. On average rev-vdW-DF2 put the 7 from the gas 0.56 eV (77%) too low, the 5 splittings on the surface 0.29 eV (31%) too low and the 3 recombinations 0.28 eV (22%) too high. In rev-vdW-DF2, 29 differences between them of over 0.2 eV (0.87 on average) were 58% off, and 86% had the right sign. So rev-vdW-DF2 missed our pass mark (0.2 eV and 25%, with differences under 50% off and 85% right in sign). RPBE met it. Trends between faces are barely tested. No measured case had a halogen, a precursor or a large ligand, or was on Mo or a silicide.", "In all 26 whole reactions that were checked against tabulated enthalpies (of metal halides, carbonyls and RuO₄), all four methods put the way from the gaseous precursor to the film too far uphill, by a mean 1.6 to 1.9 eV a molecule (47% to 57% of the mean size). Their spread doesn't show this error, and how it's shared among the steps is unknown.", "That check is of clean faces. Among spectators only two values were checked, water's binding among O on Ru and CO's barrier to burning among O on Rh (with 0.44 of a layer, against the measured 0.5), and the mean absolute error was 0.18 eV (20% of the mean size) in rev-vdW-DF2, 0.33 (37%) in r²SCAN+rVV10, 0.18 (21%) in optB88-vdW and 0.27 (30%) in RPBE. These are too few for a pass.", "A lower arrangement may exist. A fragment that is no step's reactant has seldom had such a start.", "Of 161 random states and tops on covered faces, a search twice as long from another seed found one lower by over 0.1 eV for 29 (18%), by 1.12 eV at most, and only a higher one for 25. It found one for 1 of the 2 that had none.", "In 14 random cases with no spin in the narrower cells, VASP's r²SCAN+rVV10 gave the saddles' heights over their two ends within 0.008 eV of this program's on average (1.0% of their mean size), and 0.04 eV at worst."], "outcome": "Its barrier is unknown, which doesn't show that the step is slow. The search with the potential found no path from these reactants to these products. That may mean that the layer leaves it no room or reacts with it, or only that the search failed.", "doubts": ["Some of these results are doubtful; see the notes after them."], "notes_on_the_results": {"doubts": ["In rev-vdW-DF2 4 of 7 starts of MoOCl4* didn't stay as they were. The lowest of those became MoOCl3* + Cl*, 0.74 eV below the given state, which may be short-lived.", "On PET-MAD 24 of 56 starts of MoOCl4* broke up, so it may split where it reaches the slab, as most of those starts put it in a ready hole in the layer. Its state is only the lowest that stayed whole.", "In rev-vdW-DF2 2 of 4 starts of MoOCl4* on the clean face didn't stay as they were. The lowest of those became MoOCl2* + 2 Cl*, 1.17 eV below the given state, which may be short-lived.", "On PET-MAD 63 of 64 starts of MoOCl4* on the clean face broke up, so it may split as it lands. Its state is only the lowest that stayed whole."]}, "run_times": ["a search for a fragment's layers with the learned potential PET-MAD (90 atoms): 822 s on 16 vCPUs (AMD EPYC).", "anneals by molecular dynamics, and relaxations with a learned potential, and not DFT (70 atoms): 67 s on one shared H100.", "relaxations with a learned potential, and not DFT (70 atoms): 1 s on one shared H100.", "rev-vdW-DF2 relaxation of a slab in our DFT code, 4 runs (70 atoms): 33 to 42 s each on 16 vCPUs (AMD EPYC).", "rev-vdW-DF2 single point on a slab in our DFT code, with a search for lower electronic states (70 atoms): 339 s on 16 vCPUs (AMD EPYC).", "a search for a fragment's poses with the learned potential PET-MAD (70 atoms): 375 s on 16 vCPUs (AMD EPYC).", "a search for a step's saddles with the learned potential PET-MAD, 2 runs (71 to 77 atoms): 626 to 1,334 s each on 16 vCPUs (AMD EPYC).", "a search for a fragment's poses among spectators with the learned potential PET-MAD (76 atoms): 639 s on 16 vCPUs (AMD EPYC)."]}